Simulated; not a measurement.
{"formula": "Ba2LaSbO6", "space_group": "R-3", "property": "large polarons", "method": {"name": "r²SCAN, by Fröhlich's model and Feynman's solution of it, from the band masses, the Born charges and the vibrations at Γ", "program": "dft", "known_error": "In our tests on six simple semiconductors and halides, the electrons' coupling lay within 20% of the value that follows from measurements in five (listed by Devreese, arXiv:cond-mat/0004497) and was half of it in CuCl (whose measured phonon we took from memory), and holes, edges of d or f bands and compounds of Pb, Bi or Po weren't tested."}, "notes": ["Spin–orbit coupling is left out. Where the edge is made of the p, d or f levels of Sb, it can change a mass severalfold, and the other values change with the mass.", "Masses are in electron masses, at the polar phonons' energy from each band edge, and α is the Fröhlich coupling. The model leaves out short-range forces, which can trap a carrier whatever its α.", "Here k is in the reciprocal vectors of the cell that is given.", "The remaining notes are on the crystal's structure and ground state.", "The gap in r²SCAN is typically 20 to 30% too narrow, by our tests."], "values": {"electron_frohlich_coupling": null, "electron_polaron_binding_meV": null, "electron_polaron_mass_m_e": null, "hole_frohlich_coupling": 7.98, "hole_polaron_binding_meV": null, "hole_polaron_mass_m_e": null, "mean_longitudinal_polar_phonon_meV": 53}, "structure": {"cell": {"a": 6.14, "c": 14.85}, "sites": [["Ba", "6c", 0, 0, 0.2519], ["La", "3a", 0, 0, 0], ["Sb", "3b", 0, 0, 0.5], ["O", "18f", 0.031, 0.4664, 0.2441]], "relaxed_in": "r²SCAN", "starting_structure": "a calculated one from the Materials Project"}, "ground_state": {"method": "r²SCAN", "program": "dft", "energy_above_hull_meV_per_atom": 0, "magnetic_order": "none"}, "notes_on_the_results": {"notes": ["ε∞ is 4.01 and ε₀ is 22.4, and 1/ε∞ − 1/ε₀, as a mean over directions, is 0.204. The longitudinal polar modes that screen most lie between 28 and 84 meV.", "Electrons, at the zone-boundary point k = (0, 0.5, 1): the conductivity mass is 0.70, and α uses ⟨√m⟩² = 0.70. Summed over the polar modes, α is 2.83, and with a mean phonon of 53 meV the length √(ħ/2mω) is 10.1 Å. The polaron is bound by 156 meV, and its mass is 1.3. None of these numbers for the electrons counts as a value, since in r²SCAN another valley, or a flat stretch of the band, lies within 0.05 eV of their edge, and the model leaves that out.", "Holes, at the zone-boundary point k = (0, 0.5, 1): the conductivity mass is 5.2, and α uses ⟨√m⟩² = 5.6. Summed over the polar modes, α is 7.98, and with a mean phonon of 53 meV the length √(ħ/2mω) is 3.6 Å. The polaron is bound by 513 meV, and its mass is 250. By direction and band, the masses run from about 3.6 to 12 or more, so one mass stands for them only roughly. The polaron's binding and mass count as no value, since so strongly coupled a carrier may well trap itself and hop, which a large polaron's model doesn't describe."]}, "run_times": {"this_property": ["r²SCAN DFPT Γ-point phonons, permittivity and Born charges with their ground state (10 atoms, 4×4×4 k-mesh, 4×4×4 k-mesh for the field's response in a reduced basis): 2.0 min on 16 vCPUs (AMD EPYC).", "r²SCAN single point with band energies (10 atoms, 4×4×4 k-mesh, bands at 189 k-points): 7 s on 16 vCPUs (AMD EPYC).", "r²SCAN single point with band energies, 3 runs (10 atoms, 4×4×4 k-mesh, bands at 3 k-points): 4 to 6 s each on 4 vCPUs, summing to 16 s.", "Together these used 34 vCPU-minutes."]}}